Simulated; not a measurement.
{"formula": "Rb2AuO2", "space_group": "I4/mmm", "property": "effective masses", "method": {"name": "r²SCAN+rVV10 without spin–orbit coupling or phonons, as the bare bands' conductivity masses, averaged over each edge's carriers at 300 K", "program": "The DFT code and BoltzTraP2 26.3.1"}, "notes": ["A carrier's mass is the harmonic mean over directions.", "The distance to the next band is the least at one k-point, among the states within 0.1 eV of the edge.", "The masses are averaged over magnetic domains.", "Spin–orbit coupling on its heavy atoms can change the masses markedly.", "The moments are held in their order, which a real crystal may have lost at 300 K. Another order, even of nearly the same energy, can halve or double a heavy mass.", "Values are capped at 50 mₑ. A heavier mass is only rough, and the interpolation's noise can make it far too light.", "The remaining notes are on the crystal's structure and ground state.", "Where the moments lie on non-metals, the gap in r²SCAN+rVV10 can be far narrower than a hybrid functional's.", "r²SCAN+rVV10 can choose the wrong magnetic order, or give one to a crystal that really has none."], "caution": "Some of these results are doubtful; see the notes after them.", "values": {"electron_mass_mₑ": 13, "electron_masses_by_direction_mₑ": {"in the ab plane": 9.0, "along c": "over 50"}, "electron_density_of_states_mass_mₑ": 10, "effective_density_of_conduction_states_at_300_K_per_cm3": 8e+20, "distance_to_the_next_conduction_band_of_its_spin_eV": 2.63, "hole_mass_mₑ": 12, "hole_masses_by_direction_mₑ": {"in the ab plane": 8.1, "along c": "over 50"}, "hole_density_of_states_mass_mₑ": 10, "effective_density_of_valence_states_at_300_K_per_cm3": 8.1e+20, "distance_to_the_next_valence_band_of_its_spin_eV": 0.26}, "structure": {"cell": {"a": 4.106, "c": 13.684}, "sites": [["Rb", "4e", 0, 0, 0.3451], ["Au", "2a", 0, 0, 0], ["O", "4e", 0, 0, 0.14]], "relaxed_in": "r²SCAN+rVV10", "starting_structure": "a calculated one from the Alexandria database"}, "ground_state": {"method": "r²SCAN+rVV10", "program": "dft", "energy_above_hull_meV_per_atom": 37, "magnetic_order": "antiferromagnetic"}, "notes_on_the_results": {"notes": ["Electrons: 8.97 mₑ in the ab plane and 1600 along c, with a harmonic mean of 13.4. Their density-of-states mass, with all bands and valleys, is 10.1 mₑ. At the edge's own wavevector, the next band of its spin lies 3.87 eV higher. Among the states within 0.1 eV of the edge, that vertical distance falls to about 2.63 eV.", "Holes: 8.14 mₑ in the ab plane and 900 along c, with a harmonic mean of 12.1. Their density-of-states mass, with all bands and valleys, is 10.2 mₑ. At the edge's own wavevector, the next band of its spin lies 0.37 eV lower. Among the states within 0.1 eV of the edge, that vertical distance falls to about 0.26 eV.", "The gap of these bands, 0.31 eV, is well under HSE06's, 1.59, so their edges may be other states than the real ones, or have other shapes.", "The magnetic cell is twice as large as the crystal's primitive cell. That folds the bands, so the next band can be the same one, brought from another wavevector.", "The remaining notes are on the crystal's structure and ground state.", "In its magnetic order, a distortion strains the crystal by up to 2.3%, which is averaged out in the structure that is given."], "on_the_method": {"known_error": "We have no test on magnets or on bands as narrow as its electrons' and holes', whose masses depend strongly on the functional, and whose real carriers often hop as small polarons."}}, "run_times": {"this_property": ["r²SCAN+rVV10 single point with band energies, 4 runs (10 atoms, 400 k-points, spin-polarised): from 12 s (bands at 64 k-points) to 46 s (bands at 320 k-points) on 16 vCPUs, summing to 2.3 min.", "BoltzTraP2, band interpolation and Boltzmann transport (10 atoms, 6 bands, 240 irreducible k-points): 6 s on 4 vCPUs (AMD EPYC).", "Together these used 37 vCPU-minutes."]}}